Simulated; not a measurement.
{"formula": "C4H6LiN3O6", "space_group": "P-1", "property": "Bader charges", "method": {"name": "r²SCAN+rVV10, with Bader's analysis of the density", "program": "our DFT code", "known_error": "In our tests on over 100 crystals, our DFT code's and VASP's mean charges of an element differed by 0.01 e in the median, and by about 0.3 e at most, in perchlorates, where our DFT code's match a calculation with all the electrons."}, "notes": ["Sites are numbered by element in the order of the structure's list, and are given only where an element's atoms differ by 0.05 e or more.", "A Bader charge is not an oxidation state: in a salt it's usually smaller, and in an alloy it also counts how the atoms share the space.", "Our own script averages the atoms' charges, and gives any maximum of the density on a bond between two like atoms of a non-metal or metalloid to those atoms.", "The remaining notes are on the crystal's structure and ground state.", "In a crystal of molecules, the gap in r²SCAN+rVV10 was typically 35 to 45% narrower than by G₀W₀ in our tests."], "values": {"mean_charges_e": {"Li": 0.91, "C": 1.13, "O": -1.26, "N": -0.53, "H": 0.62}, "charges_of_unlike_sites_e": {"C1": 0.49, "C2": 1.82, "C3": 0.48, "C4": 1.72, "O1": -1.25, "O2": -1.3, "O3": -1.26, "O4": -1.27, "O5": -1.25, "O6": -1.23, "N1": -0.64, "N2": -0.85, "N3": -0.09, "H1": 0.63, "H2": 0.63, "H3": 0.66, "H4": 0.6, "H5": 0.64, "H6": 0.56}, "mean_basin_volumes_Å3": {"Li": 3.2, "C": 6.3, "O": 16.2, "N": 12.7, "H": 1.9}}, "structure": {"cell": {"a": 5.003, "b": 7.746, "c": 10.006, "alpha": 67.61, "beta": 77.72, "gamma": 87.35}, "sites": [["Li", "2i", 0.0117, 0.1694, 0.0146], ["C", "2i", -0.0031, 0.7398, 0.7256], ["C", "2i", 0.0817, 0.7054, 0.4691], ["C", "2i", 0.1223, 0.6715, 0.6193], ["C", "2i", 0.2294, 0.1348, 0.2673], ["O", "2i", 0.1241, 0.2025, 0.5686], ["O", "2i", 0.2148, 0.0752, 0.8616], ["O", "2i", 0.2314, 0.6964, 0.1101], ["O", "2i", 0.2529, 0.6421, 0.3906], ["O", "2i", 0.2935, 0.0918, 0.1588], ["O", "2i", 0.3567, 0.0729, 0.3772], ["N", "2i", 0.1208, 0.6697, 0.8418], ["N", "2i", 0.3143, 0.5618, 0.6804], ["N", "2i", 0.3119, 0.5607, 0.8148], ["H", "2i", 0.1882, 0.1268, 0.76], ["H", "2i", 0.2312, 0.6926, 0.209], ["H", "2i", 0.273, 0.1241, 0.4579], ["H", "2i", 0.3862, 0.6248, 0.089], ["H", "2i", 0.4017, 0.0303, 0.8554], ["H", "2i", 0.4565, 0.4864, 0.6363]], "relaxed_in": "r²SCAN+rVV10", "starting_structure": "a measured one from the Crystallography Open Database"}, "ground_state": {"method": "r²SCAN+rVV10", "program": "our DFT code", "energy_above_hull_meV_per_atom": 149, "magnetic_order": "none"}, "notes_on_the_results": {"notes": ["The remaining notes are on the crystal's structure and ground state.", "Its volume ends 8% smaller than in the measured structure from which it began. The calculation leaves out thermal and zero-point expansion."]}, "run_times": {"this_property": ["Our DFT code, r²SCAN+rVV10 single point with Bader charges (40 atoms, 120 k-points): 25 s on 16 vCPUs (AMD EPYC)."]}}